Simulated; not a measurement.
{"fragment": "Al(CH3)3", "formula": "AlC3H9", "covered_by": "Me-amd*, 5 in the cell, or 3.0 a nm²", "abbreviations": {"Me-amd": "N,N'-dimethylacetamidinate, C4H9N2"}, "face": "NiAl(110)", "about": "Part of a network of reactions for the thermal atomic layer deposition of NiAl on itself. The slab was cut from the crystal at rev-vdW-DF2's lattice (a = 2.881 Å), and is 6.2 Å thick, with its lowest 50% of atoms held and Al and Ni outermost. In rev-vdW-DF2 it had the lowest surface energy of 8 endings of 5 low-index faces that aren't polar, each in its smallest cell, at chemical potentials midway between those of the film's equilibria with its two neighbouring solids. In rev-vdW-DF2's tests of this slab with Cl, CO and an adatom, a finer k-mesh than the energies' moved an energy of adsorption by up to 0.02 eV (1.2%), a wider cell (where the site was the same) by 0.01 eV (1.1%), and more held layers by 0.04 eV (2.9%), where the percentages are of those energies' mean size.", "method": "Plane-wave PAW DFT in our DFT code. rev-vdW-DF2 made the structures and vibrations, from starts that learned potentials proposed, and r²SCAN+rVV10, optB88-vdW and RPBE are single points on those structures. optB88-vdW is close kin to rev-vdW-DF2, so their agreement shows little. RPBE has no dispersion, so it binds large fragments too weakly, to the slab and to each other. A star marks what is adsorbed. Energies are electronic, with no zero-point energy unless they say so. PET-MAD ran with D3 dispersion. The slab is Al56Ni56, with its lowest 56 atoms held, in a cell of 1.64 nm² by 27.5 Å, with a dipole correction. Its k-mesh is 2×2 shifted for structures and 3×3 for energies, which are extrapolated from a Gaussian smearing of 0.2 eV. Each energy had a search for lower electronic states. rev-vdW-DF2's also tested for a magnet, and the other methods have spin only where it found one. In a bond or a structure the slab's atoms are marked (s) and the layer's (l), and z is from the slab's highest atom under the layer alone. Atoms count as bonded within 1.22 times the sum of their covalent radii plus 0.1 Å, and hollows of different stacking aren't told apart. Wavenumbers are with the slab held still, so by the reduced mass the stretch of a bond to one of its atoms is too low, by up to about half where that atom is much the lighter. The layer is held still too, so the stretch of a heavy atom's bond to one of its light atoms can be several times too low. The layer's copies are spectators, and whatever the equation names is added to them. Every structure has that same count, which stay whole on the slab but are arranged anew, and its energy is taken against the layer alone, as its own search arranged it, which needn't be the lowest way. What is added can squeeze the spectators into the rest of a small cell, which can cost more than on a wide face at this coverage. Only a metal atom that is added, bare or in a complex, may bond to spectators, and not if one of its ligands is their like. Any other bond to one counts as another species, and so as another step. Whether such a layer would form, or last at a process's temperature, isn't tested here.", "the_layer_alone_in_rev-vdW-DF2": {"copies_by_their_bonds": {"N to 1 Al (×2)": 3, "N to 1 Al; N to 1 Ni": 2}}, "known_errors": ["Against 9 binding energies of H, O and small molecules on Ru, Rh and Ir, derived from measurements, the mean absolute error was 0.33 eV (29% of the mean size) in rev-vdW-DF2, 0.49 (43%) in r²SCAN+rVV10, 0.33 (29%) in optB88-vdW and 0.29 (25%) in RPBE. In rev-vdW-DF2, all of them were too strong. RPBE's error is mostly that of NH₃ and two alkanes, which it binds too weakly or not at all. In rev-vdW-DF2, 7 differences between them of over 0.2 eV (0.61 on average) were 25% off, and 100% had the right sign. So rev-vdW-DF2 missed our pass mark (0.2 eV and 25%, with differences under 50% off and 85% right in sign). Trends between faces are barely tested. No measured case had a halogen, a precursor or a large ligand, or was on Mo or a compound.", "In all 26 whole reactions that were checked against tabulated enthalpies (of metal halides, carbonyls and RuO₄), all four methods put the way from the gaseous precursor to the film too far uphill, by a mean 1.6 to 1.9 eV a molecule (47% to 57% of the mean size). Their spread doesn't show this error, and how it's shared among the steps is unknown.", "That check is of clean faces. Among spectators only two values were checked, water's binding among O on Ru and CO's barrier to burning among O on Rh (with 0.44 of a layer, against the measured 0.5), and the mean absolute error was 0.18 eV (20% of the mean size) in rev-vdW-DF2, 0.33 (37%) in r²SCAN+rVV10, 0.18 (21%) in optB88-vdW and 0.27 (30%) in RPBE. These are too few for a pass.", "A lower arrangement may exist. A fragment that is no step's reactant has seldom had such a start.", "Of 161 random states and tops on covered faces, a search twice as long from another seed found one lower by over 0.1 eV for 29 (18%), by 1.12 eV at most, and only a higher one for 25. It found one for 1 of the 2 that had none.", "In 14 random cases with no spin in the narrower cells, VASP's r²SCAN+rVV10 gave the saddles' heights over their two ends within 0.008 eV of this program's on average (1.0% of their mean size), and 0.04 eV at worst."], "search": "The learned potential PET-MAD relaxed 56 starts, and then 32 changes to the lowest. The starts brought the free molecule down onto the layer or into a hole in it, or took its poses from the clean face, so a lower form may lie behind a barrier. Some were set aside, as it broke up (5 starts). Another learned potential relaxed the lowest again. DFT relaxed 4 of the proposed structures.", "reaction": "Al(CH3)3(g) → Al(CH3)3*", "its_energy_eV": {"covered": {"rev-vdW-DF2": -0.44, "r²SCAN+rVV10": -0.51, "optB88-vdW": -0.6, "RPBE": 0.32, "range": "0.92 eV, 197% of their mean size (0.16 eV without RPBE)", "signs": "differ, but only by RPBE's"}, "clean": {"rev-vdW-DF2": -0.91, "r²SCAN+rVV10": -1.08, "optB88-vdW": -0.93, "RPBE": 0.05}}, "rise_from_the_clean_face_eV": {"rev-vdW-DF2": 0.47, "r²SCAN+rVV10": 0.57, "optB88-vdW": 0.33, "RPBE": 0.28, "range": "0.29 eV, 70% of their mean size (0.24 eV without RPBE)", "signs": "agree"}, "in_rev-vdW-DF2": {"bonded": "it lies clear of the slab", "bonded_on_the_clean_face": "Al to 2 Al and 2 Ni; C to 1 Al", "bonds_to_the_slab_Å": "none, and the nearest contact is 4.67 Å", "own_bonds_Å": {"Al1–C2": 1.97, "Al1–C6": 1.97, "Al1–C10": 1.97}, "bader_charge_e": 0.0, "bader_charges_e": {"Al1": 2.25, "C2": -0.72, "C6": -0.73, "C10": -0.72}, "work_function_eV": {"the_layer_alone": 2.57, "with_it": 2.64}, "wavenumbers_cm-1": "35 43 47 60 79 80 97 100 136 174 178 182 508 540 565 573 624 637 695 732 736 1179 1180 1183 1395 1397 1400 1402 1405 1410 2915 2921 2922 2978 2982 2985 3002 3004 3015", "to_the_nearest_spectators_Å": ["H3–H(l) 2.29", "H7–H(l) 2.35", "H3–H(l) 2.46"], "structure_Å": "Al1 0.00 0.00 5.86; C2 -1.78 0.83 5.79; H3 -2.20 0.83 4.77; H4 -2.49 0.26 6.41; H5 -1.80 1.87 6.15; C6 0.23 -1.81 5.13; H7 0.26 -1.77 4.02; H8 -0.62 -2.46 5.39; H9 1.15 -2.30 5.46; C10 1.45 0.89 6.86; H11 1.25 0.80 7.94; H12 2.44 0.45 6.68; H13 1.50 1.97 6.65; H(l) -2.31 -0.72 3.08; H(l) 0.02 -3.89 3.04; H(l) -4.37 1.95 4.54"}, "notes": ["Some of the clean face's values are from a cell of another width.", "Al(CH3)3* is bound differently on the clean face (Al to 2 Al and 2 Ni; C to 1 Al), so the two faces' values are of unlike states."], "run_times": ["a search for a fragment's layers with the learned potential PET-MAD (232 atoms): 5,653 s on 16 vCPUs (AMD EPYC).", "anneals by molecular dynamics, and relaxations with a learned potential, and not DFT (187 atoms): 115 s on one shared H100.", "relaxations with a learned potential, and not DFT, 2 runs (187 to 200 atoms): 2 to 3 s each on one shared H100.", "rev-vdW-DF2 relaxation of a slab in our DFT code, 8 runs (187 to 200 atoms): 440 to 1,378 s each on 16 vCPUs (AMD EPYC, Intel Xeon).", "rev-vdW-DF2 single point on a slab in our DFT code, with a search for lower electronic states, 6 runs (187 to 200 atoms): 58 to 870 s each on 16 vCPUs (AMD EPYC, Intel Xeon).", "a search for a fragment's poses with the learned potential PET-MAD (125 atoms): 1,481 s on 16 vCPUs (Intel Xeon).", "a search for a fragment's poses among spectators with the learned potential PET-MAD (200 atoms): 2,816 s on 16 vCPUs (Intel Xeon).", "r²SCAN+rVV10 single point on a slab in our DFT code, with a search for lower electronic states, 4 runs (187 to 200 atoms): 294 to 1,345 s each on 16 vCPUs (AMD EPYC, Intel Xeon).", "optB88-vdW single point on a slab in our DFT code, with a search for lower electronic states, 4 runs (187 to 200 atoms): 111 to 227 s each on 16 vCPUs (AMD EPYC, Intel Xeon).", "RPBE single point on a slab in our DFT code, with a search for lower electronic states, 4 runs (187 to 200 atoms): 102 to 263 s each on 16 vCPUs (Intel Xeon).", "rev-vdW-DF2 force constants of an adsorbate by finite differences in our DFT code, 3 runs (200 atoms): 822 to 1,195 s each on 16 vCPUs (AMD EPYC).", "rev-vdW-DF2 relaxation with a molecule's height held in our DFT code, with the learned potential PET-MAD choosing the steps, 2 runs (200 atoms): 466 to 1,105 s each on 16 vCPUs (AMD EPYC, Intel Xeon).", "a run of our DFT code that needed more memory (200 atoms): 432 s on 16 vCPUs (Intel Xeon).", "rev-vdW-DF2 single point on a slab in our DFT code, with a search for lower electronic states (200 atoms): 362 s on 32 vCPUs (AMD EPYC)."]}